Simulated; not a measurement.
{"title": "Zn dissolved in hexagonal MoC", "series": ["Guests in hexagonal MoC, between the sites", "Guests in hexagonal MoC, on the C site", "Guests in hexagonal MoC, on the Mo site", "Zn in conducting carbides, between the sites", "Zn in conducting carbides, on a metal's site", "Zn in conducting carbides, on a non-metal's site"], "method": "Plane-wave PAW DFT in our DFT code, in a neutral periodic cell of the ideal crystal, of fixed size, at 0 K, with no zero-point energy or spin–orbit coupling. The learned potential PET-OMat-S 1.0 proposed starting structures, and gives none of the values. r²SCAN relaxed them with quicker settings: a 2×2×2 k-mesh, a smearing of 0.2 eV, coarser grids, larger cores for a host's late metals, and plane waves that fade out around 390 eV. r²SCAN's energies are single points at those structures, on a 6×6×6 mesh (interpolated from a coarser one) with that cutoff at 450 eV and a search for lower electronic and magnetic states, and are extrapolated from a smearing of 0.1 eV to none. PBEsol, RPBE and optB86b-vdW gave single points on the coarse mesh, with spin only where r²SCAN has moments and with those structures stretched to each one's own lattice, and take r²SCAN's correction for the mesh.", "definitions": "A solution energy is that of putting one guest atom in the crystal, and is positive where that costs energy. The guest comes from hexagonal close-packed Zn. A removed host atom goes to a reservoir at either of two limits. Each is where the host meets that pure element (body-centred cubic Mo; diamond) or, if that comes first, where the other element's vacancies cost nothing. Each method has its own limits, which are named as in r²SCAN. These are outer bounds, which ignore antisites, the host's other compounds and any that the guest would form. A relaxation volume is by how much the defect would swell the crystal at a fixed shape (which the bulk modulus also assumes), from the cell's pressure. The strain energy is roughly what that swelling would take off the solution energy, and hasn't been taken off. A route's highest saddle includes the making of any vacancy, and so is its activation energy in equilibrium, along its easiest direction. Routes and sites that aren't listed aren't compared, and may be lower.", "known_errors": "These solution energies haven't been checked against measurements. Interstitials' barriers in compounds haven't been checked against measurements. In compounds, activation energies were on average 51% off the measured ones, and 9 of 10 were too high. That misses our mark for the values. In tests, a final mesh 1.6 times as dense moved 9 solution energies by 0.03 eV on average (0.9% of their size, and 0.06 eV at most). Cells of twice the size moved 15 solution energies by 0.05 eV on average (1.4% of their size, and 0.19 eV at most). VASP in our DFT code's place moved 9 solution energies by 0.01 eV on average (0.3% of their size, and 0.03 eV at most).", "doubts": ["Some of these results are doubtful; see the notes after them."], "host": {"name": "hexagonal MoC", "structure": "WC type", "space_group": "P-6m2 (187)", "r²SCAN lattice constants, Å": [2.912, 2.912, 2.817], "r²SCAN bulk modulus, GPa": 365, "supercell": "128 sites, at least 11.27 Å from their images", "formation energy, eV per atom": {"r²SCAN": -0.21, "PBEsol": -0.23, "RPBE": -0.18, "optB86b-vdW": -0.23}, "r²SCAN mean Bader charges, e": {"Mo": 1.34, "C": -1.34}, "r²SCAN chemical potentials, in eV from the pure elements'": {"Mo-rich": {"Mo": 0.0, "C": -0.43}, "C-rich": {"Mo": -0.43, "C": 0.0}}}, "sites": {"on the Mo site": {"solution energy, eV": {"against pure Mo": {"r²SCAN": 4.22, "PBEsol": 4.28, "RPBE": 4.1, "optB86b-vdW": 4.21}, "Mo-rich": {"r²SCAN": 4.22, "PBEsol": 4.28, "RPBE": 4.1, "optB86b-vdW": 4.21}, "C-rich": {"r²SCAN": 3.79, "PBEsol": 3.83, "RPBE": 3.73, "optB86b-vdW": 3.76}}, "agreement": "r²SCAN, PBEsol, RPBE and optB86b-vdW put its value against pure Mo from 4.10 to 4.28 eV, a spread of 4% of r²SCAN's value.", "in r²SCAN": {"guest's nearest atoms' distances, Å": {"C": [2.3, 2.31, 2.31, 2.31, 2.31, 2.31], "Mo": [2.76, 2.76, 2.91, 2.91, 2.91, 2.91, 2.92, 2.92]}, "guest's Bader charge, e": 0.77, "guest's Bader volume, Å³": 9.8, "guest's moment, μB": 0.0, "relaxation volume, Å³": 0.4, "those distances in the perfect crystal, Å": {"C": [2.19, 2.19, 2.19, 2.19, 2.19, 2.19], "Mo": [2.82, 2.82]}, "guest's distance from the site, Å": 0.0, "largest move of a host atom, Å": 0.12, "strain energy of the fixed cell, eV": 0.0, "atoms around the guest (x y z from it, Å)": "C 0.00 1.79 1.46; C 0.00 1.79 -1.46; C 1.55 -0.90 1.46; C -1.55 -0.90 1.46; C -1.55 -0.90 -1.46; C 1.55 -0.90 -1.46; Mo 0.00 0.00 2.76; Mo 0.00 0.00 -2.76; Mo -1.45 2.52 0.00; Mo 1.45 2.52 0.00; Mo -2.91 -0.01 0.00; Mo 2.91 -0.01 0.00; Mo 1.46 -2.52 0.00; Mo -1.46 -2.52 0.00"}}, "on the C site": {"solution energy, eV": {"against pure C": {"r²SCAN": 5.81, "PBEsol": 5.7, "RPBE": 5.67, "optB86b-vdW": 5.63}, "Mo-rich": {"r²SCAN": 5.38, "PBEsol": 5.25, "RPBE": 5.3, "optB86b-vdW": 5.18}, "C-rich": {"r²SCAN": 5.81, "PBEsol": 5.7, "RPBE": 5.67, "optB86b-vdW": 5.63}}, "agreement": "r²SCAN, PBEsol, RPBE and optB86b-vdW put its value against pure C from 5.63 to 5.81 eV, a spread of 3% of r²SCAN's value.", "in r²SCAN": {"guest's nearest atoms' distances, Å": {"Mo": [2.33, 2.33, 2.33, 2.33, 2.34, 2.34], "C": [2.8, 2.8, 2.92, 2.92, 2.92, 2.92, 2.92, 2.92]}, "guest's Bader charge, e": -0.22, "guest's Bader volume, Å³": 10.8, "guest's moment, μB": 0.0, "relaxation volume, Å³": 10.5, "those distances in the perfect crystal, Å": {"Mo": [2.19, 2.19, 2.19, 2.19, 2.19, 2.19], "C": [2.82, 2.82]}, "guest's distance from the site, Å": 0.0, "largest move of a host atom, Å": 0.14, "strain energy of the fixed cell, eV": 0.09, "atoms around the guest (x y z from it, Å)": "Mo -1.56 0.89 -1.49; Mo -1.56 0.89 1.49; Mo 1.56 0.89 -1.49; Mo 1.56 0.89 1.49; Mo 0.00 -1.80 -1.49; Mo 0.00 -1.80 1.49; C 0.00 0.00 -2.80; C 0.00 0.00 2.80; C 1.48 2.52 0.00; C -1.48 2.52 0.00; C -2.92 0.01 0.00; C -1.44 -2.54 0.00; C 2.92 0.01 0.00; C 1.45 -2.54 0.00"}}, "added, as an interstitial": {"solution energy, eV": {"r²SCAN": 6.57, "PBEsol": 6.63, "RPBE": 6.75, "optB86b-vdW": 6.64}, "agreement": "r²SCAN, PBEsol, RPBE and optB86b-vdW put it from 6.57 to 6.75 eV, a spread of 3% of r²SCAN's value.", "in r²SCAN": {"form": "The guest lies off the sites, 1.68 Å from the nearest.", "guest's nearest atoms' distances, Å": {"C": [1.86, 1.86, 1.86], "Mo": [2.34, 2.34, 2.34, 2.34, 2.34, 2.34]}, "guest's Bader charge, e": 0.18, "guest's Bader volume, Å³": 8.0, "guest's moment, μB": 0.0, "relaxation volume, Å³": 14.9, "atoms around the guest (x y z from it, Å)": "C 1.61 0.93 0.00; C -1.61 0.93 0.00; C 0.00 -1.86 0.00; Mo 1.56 -0.90 -1.48; Mo -1.56 -0.90 1.48; Mo 1.56 -0.90 1.48; Mo -1.56 -0.90 -1.48; Mo 0.00 1.80 1.48; Mo 0.00 1.80 -1.48; C 0.00 -1.70 -2.83; C 1.47 0.85 -2.83; C -1.47 0.85 -2.83; C 0.00 -1.70 2.83; C 1.47 0.85 2.83; C -1.47 0.85 2.83; C 2.94 -1.70 0.00; C -2.94 -1.70 0.00; C 0.00 3.40 0.00", "strain energy of the fixed cell, eV": 0.19}}}, "compared": {"Mo-rich": {"lowest of these sites": {"r²SCAN": "Mo site", "PBEsol": "Mo site", "RPBE": "Mo site", "optB86b-vdW": "Mo site"}, "each route's highest saddle over the guest on its lowest site, eV": {"as an interstitial": {"r²SCAN": 4.55, "PBEsol": 4.24, "RPBE": 4.48, "optB86b-vdW": 4.36}, "by Mo vacancies": {"r²SCAN": 8.1, "PBEsol": 8.7, "RPBE": 7.74, "optB86b-vdW": 8.41}, "by C vacancies": {"r²SCAN": 4.65, "PBEsol": 4.29, "RPBE": 4.25, "optB86b-vdW": 4.32}}, "lowest of these routes": {"r²SCAN": "as an interstitial", "PBEsol": "as an interstitial", "RPBE": "by C vacancies", "optB86b-vdW": "by C vacancies"}}, "C-rich": {"lowest of these sites": {"r²SCAN": "Mo site", "PBEsol": "Mo site", "RPBE": "Mo site", "optB86b-vdW": "Mo site"}, "each route's highest saddle over the guest on its lowest site, eV": {"as an interstitial": {"r²SCAN": 4.98, "PBEsol": 4.69, "RPBE": 4.85, "optB86b-vdW": 4.81}, "by Mo vacancies": {"r²SCAN": 7.67, "PBEsol": 8.25, "RPBE": 7.37, "optB86b-vdW": 7.96}, "by C vacancies": {"r²SCAN": 5.93, "PBEsol": 5.64, "RPBE": 5.36, "optB86b-vdW": 5.67}}, "lowest of these routes": {"r²SCAN": "as an interstitial", "PBEsol": "as an interstitial", "RPBE": "as an interstitial", "optB86b-vdW": "as an interstitial"}}}, "notes_on_the_results": {"doubts": ["The route by Mo vacancies has doubts, which its own record lists."]}, "run_times": ["r²SCAN relaxation of the perfect supercell, in our DFT code (128 atoms): 54 s on 16 vCPUs (AMD EPYC).", "r²SCAN single points at the full cutoff, on the fine mesh with a search for lower electronic states, and on the coarse mesh, in our DFT code (128 atoms): 450 s on 16 vCPUs (AMD EPYC).", "single points in PBEsol, RPBE, optB86b-vdW, in our DFT code (128 atoms): 96 s on 8 vCPUs (AMD EPYC).", "relaxations of a reference crystal or molecule in each functional, in our DFT code, 8 runs (1 to 8 atoms): 5 to 15 s each on 8 vCPUs (AMD EPYC).", "a search for single sites' forms with the learned potential PET-OMat-S 1.0, which only proposes structures, 2 runs (128 atoms): 91 to 99 s each on 4 vCPUs (AMD EPYC).", "r²SCAN relaxations of one site, in our DFT code, 2 runs (128 atoms): 86 to 116 s each on 8 vCPUs (AMD EPYC 9755).", "r²SCAN single points at the full cutoff, on the fine mesh with a search for lower electronic states, and on the coarse mesh, in our DFT code, 5 runs (128 to 129 atoms): 29 to 40 s each on one H100.", "single points in PBEsol, RPBE, optB86b-vdW, in our DFT code, 3 runs (128 to 129 atoms): 10 to 23 s each on one H100.", "a search for forms and paths with the learned potential PET-OMat-S 1.0, which only proposes structures (129 atoms): 1,226 s on 8 vCPUs (Intel Xeon).", "a stretch of the search for the lowest path, which is many r²SCAN relaxations and elastic bands, in our DFT code (129 atoms): 97 s on one H100."]}